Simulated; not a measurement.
{"formula": "PaCl3", "space_group": "Cmcm", "property": "lattice thermal conductivity", "of": {"temperature_K": 600}, "method": {"name": "the phonons' Boltzmann equation by relaxation times, with three-phonon and isotope scattering but none by spins, and wave-like tunnelling between branches, on forces from r²SCAN+rVV10", "program": "The DFT code and phono3py 4.13, with our own scripts for the force constants", "known_error": "In our tests near 300 K, some in PBEsol, crystals that were too anharmonic for this method or had imaginary modes came out at 0.3 to 4 times the measured value."}, "notes": ["The forces are those of the antiferromagnetic state that was calculated, at 0 K. Heat that the spins carry is left out, and so is their scattering of phonons. That scattering would lower the lattice's part, above all where the spins are disordered. In our test at 300 K, MnF₂, MnO and MnTe, and NiO and Fe₂O₃ with a U, came out at 0.7 to 1.4 times their measured conductivities, but Cr₂O₃ at 3.4 times.", "An element's sites are numbered in the order in which the structure lists them.", "Pa is taken as one isotope, and the defects that radioactive decay leaves in a real crystal, which lower its conductivity, are left out.", "Wavevectors q are in the reciprocal axes of the conventional cell. After ≡ comes the shortest equivalent one.", "The vibrations are calculated without spin–orbit coupling, which can shift them with such heavy atoms.", "The remaining notes are on the crystal's structure and ground state.", "Few compounds of Pa have been made, so a missing competing phase is likelier than usual.", "A partly filled 5f shell has several states in r²SCAN, and a calculation can end in one that is up to 0.1 eV per atom above the lowest, with another gap and another ranking of the magnetic orders.", "r²SCAN puts the filled 5f levels of protactinium too high and the empty ones too low, so the real gap may be much wider than r²SCAN's, as it was by 1.5 to 2 eV in our tests of three dioxides.", "The ground state's two gaps alone don't show whether spin–orbit coupling has inverted the bands.", "r²SCAN+rVV10 can choose the wrong magnetic order, or give one to a crystal that really has none."], "caution": "Some of these results are doubtful; see the notes after them.", "structure": {"cell": {"a": 8.827, "b": 14.171, "c": 3.714}, "sites": [["Pa", "4c", 0, 0.2417, 0.25], ["Cl", "4c", 0, 0.8995, 0.25], ["Cl", "8g", 0.1868, 0.6556, 0.25]], "relaxed_in": "r²SCAN+rVV10", "starting_structure": "a calculated one from the Alexandria database"}, "values": {"conductivity_W_per_m_K": null}, "ground_state": {"method": "r²SCAN+rVV10", "program": "dft", "energy_above_hull_meV_per_atom": 34, "magnetic_order": "antiferromagnetic"}, "notes_on_the_results": {"notes": ["The conductivity isn't settled, since the fitted force constants give imaginary phonons, among them one of 12i cm⁻¹ at the zone-boundary point q = (1, 0, 0) ≡ (0, 1, 0) (in the Brillouin zone of Cmcm), moving the atoms mostly along a, with 67% of its kinetic energy on Pa and 33% on Cl (21% on Cl2 and 12% on Cl1), so the crystal may be unstable at 0 K in this method, though the error from the fit or the k-points can be as large in a soft mode.", "With the imaginary modes simply left out, phono3py gives 1.2 W/(m K) at 600 K, as a mean over directions, with principal values from 0.23 to 2.4. That is by relaxation times and tunnelling, and without four-phonon scattering. It may be far off, and counts as no value. In our test in DFT, five real crystals with modes of up to 110i cm⁻¹ came out at 0.3 to 1.9 times their measured conductivities.", "Its harmonic spectrum, by frozen waves, isn't settled, since in the runs for the forces the crystal didn't keep the energy or the gap with which it relaxed. So its stability isn't known, and the same may have spoilt the numbers here.", "The remaining notes are on the crystal's structure and ground state.", "The crystal lies 34 meV per atom above another structure of this formula, one built by analogy with a form of CeCl₃, in space group P6_3/m.", "The ground state's moments on protactinium are the spins alone, without the orbital moments that spin–orbit coupling brings. The real moments on protactinium, and their order, may be quite different, or they may vanish."]}, "run_times": {"this_property": ["Drawing of randomly displaced supercells: 2 s on 4 vCPUs (AMD EPYC).", "r²SCAN+rVV10 single point, 72 runs (spin-polarised): from 69 s (48 atoms, 5 k-points) to 10 min (80 atoms, 2×2×2 k-mesh) on 16 vCPUs (Intel Xeon), summing to 4.1 h.", "PBEsol+U single point, 4 runs (16 atoms, spin-polarised): from 27 s (12 k-points, light settings) to 2.2 min (20 k-points) on 4 vCPUs (Intel Xeon), summing to 4.4 min.", "PBEsol+U search for the lowest filling of the orbitals, 2 runs (16 atoms, 6 k-points, spin-polarised, light settings): 27 s each on 4 vCPUs (Intel Xeon).", "PBEsol+U relaxation, 3 runs (16 atoms, spin-polarised): from 23 s (20 k-points, 2 steps) to 9.0 min (84 k-points, 15 steps) on 16 vCPUs (Intel Xeon), summing to 10 min.", "PBEsol+U single point with band energies, 2 runs (16 atoms, 80 k-points, spin-polarised): 29 s (bands at 44 k-points) and 29 s (bands at 4 k-points) on 16 vCPUs (Intel Xeon).", "PBEsol+U DFPT permittivity and Born charges with their ground state (16 atoms, 42 k-points, 192-point k-mesh for the field's response in a reduced basis, spin-polarised): 12 min on 32 vCPUs (Intel Xeon).", "phono3py, harmonic phonons, after a fit of force constants to given forces (8 atoms, 1,330 q-points): 28 s on 16 vCPUs (AMD EPYC).", "phono3py, phonon Boltzmann transport by relaxation times with three-phonon scattering, after a fit of force constants to given forces (8 atoms, 1,330 q-points): 3.5 min on 16 vCPUs (AMD EPYC).", "Together these used 77 vCPU-hours."]}}